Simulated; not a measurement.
{"formula": "Ba2PtInO6", "space_group": "Fm-3m", "property": "band gap", "method": {"name": "HSE06, without phonons or spin–orbit coupling", "program": "The DFT code, with its own PAW data", "known_error": "In our one test on a magnet of a 4d or 5d metal HSE06's gap was about 2 eV wider than the measured one, and in 44 magnetic insulators of 3d metals it missed by 0.7 eV on average."}, "notes": ["HSE06 with spin–orbit coupling isn't set up here for magnets.", "Spin–orbit coupling, which is left out, may change this gap.", "The remaining notes are on the crystal's structure and ground state.", "Without a U, r²SCAN can turn an insulating oxide or halide with moments into a metal.", "The magnetic orders were compared without spin–orbit coupling, which is strong on Pt, and can change which is lowest.", "r²SCAN can give a metal moments that are too large, or that the real one lacks, and can choose the wrong order."], "caution": "Some of these results are doubtful; see the notes after them.", "structure": {"cell": {"a": 8.239}, "sites": [["Ba", "8c", 0.25, 0.25, 0.25], ["Pt", "4a", 0, 0, 0], ["In", "4b", 0.5, 0.5, 0.5], ["O", "24e", 0.2414, 0, 0]], "relaxed_in": "r²SCAN", "starting_structure": "a calculated one from the Alexandria database"}, "values": {"band_gap_eV": 0.5, "gap_type": null, "least_direct_gap_eV": null, "band_gap_with_spin_orbit_eV": null, "sizes_of_the_largest_moments_within_atomic_spheres_μB": {"Pt": 0.42}}, "ground_state": {"method": "r²SCAN", "program": "dft", "energy_above_hull_meV_per_atom": 8, "band_gap_eV": 0.0, "band_gap_with_spin_orbit_eV": 0.0, "magnetic_order": "ferromagnetic"}, "notes_on_the_results": {"notes": ["By itself the majority spin has a gap of 1.91 eV, and the minority spin one of 0.50.", "The band edges were sought over the whole zone, but the least direct gap wasn't.", "HSE06's state is the lowest that the DFT code found in a search among other orbitals, spin states and valences, in the ground state's cell and magnetic order.", "It lies 18 meV per atom below the state that HSE06 reaches without a search, which has no gap.", "Its electrons have less symmetry than the structure, which wasn't relaxed in that state.", "A distortion would probably widen the gap.", "The search can miss a lower state, and doesn't try orders of the charges or orbitals that need a larger cell.", "The gap is from a k-mesh of 125 points, and changes by under 1% on one of 343.", "HSE06 can hold up moments and open a false gap in a compound of a 4d or 5d metal that is really a metal, as many ruthenates and molybdates are.", "The remaining notes are on the crystal's structure and ground state.", "The Pt ions lie on a symmetry axis and, by a rough count from the net moment, may have their d level partly filled. Uniform strains that split it led to no clearly lower state, but no run started from a Jahn–Teller distortion that alternates from ion to ion. So r²SCAN could have missed a gap that needs such a distortion, or an order of the orbitals or charges.", "Spin–orbit coupling takes the ground state's largest spin moment from 0.32 to 0.12 μB."]}, "run_times": {"this_property": ["HSE06 single point (10 atoms, 5×5×5 k-mesh, spin-polarised): 1.7 min on 16 vCPUs (Intel Xeon).", "HSE06 search for a lower state of the electrons (10 atoms, 5×5×5 k-mesh, spin-polarised): 30 min on 16 vCPUs (Intel Xeon).", "HSE06 single point with a search for the band edges (10 atoms, 5×5×5 k-mesh, spin-polarised): 73 s on 16 vCPUs (Intel Xeon).", "HSE06 single point with a search for the band edges, on a denser k-mesh (10 atoms, 7×7×7 k-mesh, spin-polarised): 4.0 min on 16 vCPUs (Intel Xeon).", "Together these used 9.9 vCPU-hours."]}}